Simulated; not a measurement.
{"formula": "SrPdVO5", "space_group": "P-1", "property": "refractive index and optical absorption", "method": {"name": "r²SCAN by independent particles, moved to HSE06's gap, without excitons, local fields, phonons or spin–orbit coupling", "program": "dft", "known_error": "We have no test on magnets, and in our tests on 54 other crystals with direct gaps over 1.2 eV, it missed the refractive index measured below the gap by 3% on average."}, "notes": ["The onsets share the error of HSE06's gap. In our one test on a magnet of a 4d or 5d metal HSE06's gap was about 2 eV wider than the measured one, and in 44 magnetic insulators of 3d metals it missed by 0.7 eV on average.", "The remaining notes are on the crystal's structure and ground state.", "r²SCAN can choose the wrong magnetic order, or give one to a crystal that really has none."], "caution": "Some of these results are doubtful; see the notes after them.", "structure": {"cell": {"a": 5.821, "b": 6.175, "c": 7.053, "alpha": 107.26, "beta": 97.96, "gamma": 111.49}, "sites": [["Sr", "2i", 0.3467, 0.6828, 0.2273], ["Pd", "1a", 0, 0, 0], ["Pd", "1b", 0, 0, 0.5], ["V", "2i", 0.3308, 0.661, 0.7399], ["O", "2i", 0.0578, 0.9042, 0.2374], ["O", "2i", 0.0991, 0.6717, 0.865], ["O", "2i", 0.2588, 0.3626, 0.576], ["O", "2i", 0.3739, 0.8514, 0.6096], ["O", "2i", 0.391, 0.255, 0.0688]], "relaxed_in": "r²SCAN", "starting_structure": "a calculated one from the Alexandria database"}, "values": {"refractive_index_at_long_wavelengths": 2.55, "electronic_permittivity": 6.73, "refractive_index_at_589_nm": 2.67, "refractive_index_at_589_nm_by_polarisation": {"at 12° from c": 3.1, "at 42° from a": 2.3, "at 15° from b": 2.61}, "birefringence_at_long_wavelengths": 1.05, "birefringence_at_589_nm": 0.803, "abbe_number": null, "onset_of_direct_absorption_at_1_per_μm_eV": 1.86, "onset_above_band_gap_eV": 0.04, "onset_of_direct_absorption_at_10_per_μm_eV": 1.88, "direct_absorption_at_589_nm_per_μm": 26, "efficiency_of_an_ideal_solar_cell_0.5_μm_thick_by_direct_absorption_percent": 25.1}, "ground_state": {"method": "r²SCAN", "program": "dft", "energy_above_hull_meV_per_atom": 78, "magnetic_order": "antiferromagnetic", "kind_of_order_is_decided_in_this_method": false}, "notes_on_the_results": {"notes": ["Every transition is moved up by 1.11 eV, which makes the least direct gap 1.86 eV, as in HSE06. The band gap in HSE06 is 1.82 eV, and without phonons nothing is absorbed between the two.", "The transition across r²SCAN's least direct gap is weak: its Kane energy 2|p|²/m is 0.15 eV, as a mean over polarisations. No transition at that point up to 3.0 eV higher has a mean Kane energy of 1 eV. But absorption is strong just above that gap, so the transition across the least direct gap doesn't describe the edge.", "The polarisations' onsets lie close together: their spread, from where one reaches 1 per μm to where all do, is 0.05 eV.", "Up to 9 eV, the mean ε₂, smoothed by 0.1 eV, has 5 peaks, of which the lowest in energy and the most prominent are 9.3 at 2.0 eV, 4.9 at 2.8 eV, 4.4 at 4.9 eV and 4.8 at 6.2 eV.", "Light of 589 nm lies above the direct gap, so the index there is the real part of a complex one, which we haven't tested and which can change fast with the wavelength. The mean index doesn't rise from 656 nm to 486, where it is 4.13 and 2.47, so it has no Abbe number.", "The mean indices, the absorption, its onsets and the efficiency are from n and k averaged over the three principal polarisations, whose permittivities are the eigenvalues of the complex tensor. The electronic permittivity is the mean of those eigenvalues in the static limit, and so needn't be the mean index squared. At 589 nm the three polarisations have indices of 2.29, 2.57 and 3.16, and coefficients 4πk/λ of 3.0, 7.7 and 68 per μm. The principal polarisations aren't all linear here, so their indices differ from those of linear ones, which give the birefringence. Where the polarisations differ much, a real film or powder can be far from their mean, depending on its grains' size and orientation. Strong transitions at lower photon energies push at least one polarisation's ε₁ near or below zero there. Local fields and those transitions' lifetimes would move and weaken that resonance, so the values at this wavelength are only rough.", "Sunlight (AM1.5G) offers 19.0 mA/cm² above the band gap of 1.82 eV, of which a film 500 nm thick on a mirror, with no reflection at its front, absorbs 17.9. With only the radiative loss of a perfect absorber with that gap, a film's efficiency would be 25.1%. That is as uncertain as the absorption near the edge.", "The shift exceeds the gap that it corrects, so the strength of the absorption near the edge is uncertain. Where that absorption is strong, the index is uncertain too, even at long wavelengths. In a magnet one shift for all transitions is crude, and those within an ion's own shell, which colour many such crystals, are missing.", "The remaining notes are on the crystal's structure and ground state.", "The crystal's relaxation began in space group C2/c with 16 atoms in the primitive cell, and didn't keep that symmetry.", "Against the structure on which the magnetic orders were first compared, the lowest one's relaxation strains the crystal by up to 5.7% and shifts atoms by up to 0.29 Å.", "Without a U, the gap in r²SCAN of a compound with moments on an open d shell can be several times too narrow."]}, "run_times": {"this_property": ["HSE06 single point with band energies (32 atoms, 24 k-points, bands at 9 k-points, spin-polarised): 1.8 min on 32 vCPUs (AMD EPYC).", "r²SCAN single point with independent-particle optics (32 atoms, 256 k-points, 296 bands, k·p interpolation between the k-points, spin-polarised): 14 min on 16 vCPUs (AMD EPYC).", "r²SCAN single point with independent-particle optics (32 atoms, 256 k-points, 1 k-point for the optics, 101 empty bands, spin-polarised): 15 min on 16 vCPUs (AMD EPYC).", "Together these used 8.7 vCPU-hours."]}}